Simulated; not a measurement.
{"formula": "ZnCr2S4", "space_group": "Fd-3m", "property": "the electronic and static permittivities, Born charges and optical vibrations at Γ", "method": {"name": "the dielectric response, starting from the crystal as relaxed in HSEsol", "program": "our DFT code", "run_in": "HSEsol", "as_run": ["Our DFT code calculated the response to a field and the vibrations at Γ by perturbation theory in HSEsol, for the relaxed crystal, in its magnetic order. The force constants come from a coarser k-mesh than usual, on which soft polar vibrations come out too soft."], "by_quantity": ["birefringence: HSEsol, of the electrons alone, at long wavelengths; in size", "refractive index: HSEsol, of the electrons alone, at long wavelengths"], "in_general": "Perturbation theory gives the electronic permittivity and, except in most magnets, the Born charges. Where it can't take the ground state's functional, another stands in. Harmonic vibrations give the ions' part. Against measurements, r²SCAN's electronic permittivity was typically 5% off (HSE06's 2%), at worst 31% high or 66% low, and the top frequency 3%. Across 120 crystals, r²SCAN's static permittivity was typically 4% off below 20, and 21% above. Our DFT code gives the electrons' response and force constants. A repeat uses VASP. Our own scripts take slopes where runs give only forces or Berry phases, impose symmetry and sum rules, find the modes, and apply Gonze and Lee's formulas."}, "caution": "Some of these results are doubtful; see the notes after them.", "structure": {"origin_choice": 2, "cell": {"a": 9.916}, "sites": [["Zn", "8a", 0.125, 0.125, 0.125], ["Cr", "16d", 0.5, 0.5, 0.5], ["S", "32e", 0.26, 0.26, 0.26]], "relaxed_in": "HSEsol", "starting_structure": "a measured one from the Crystallography Open Database"}, "values": {"electronic_permittivity": 7.64, "static_permittivity": 10.1, "refractive_index": 2.764, "birefringence": 0, "lowest_optical_vibration_at_Γ_in_cm⁻¹": 132, "highest_vibration_at_Γ_without_the_longitudinal_shift_in_cm⁻¹": 398, "highest_vibration_at_Γ_with_the_longitudinal_shift_in_cm⁻¹": 414}, "notes_on_the_results": {"notes": ["Our DFT code calculated the response to a field and the vibrations at Γ by perturbation theory in HSEsol, for the relaxed crystal, in its magnetic order. The force constants come from a coarser k-mesh than usual, on which soft polar vibrations come out too soft.", "Electronic permittivity ε∞, with the ions held: 7.64. Well below the gap and above the vibrations, the mean gives a refractive index of 2.764.", "Born charges in e, as means over directions: Zn +2.24, Cr +2.19 (principal values +1.59, +1.59 and +3.39), S −1.66.", "Static permittivity, with the ions free and the cell held: 10.1. Of the 2.47 that the ions add to the mean, 1.33 comes from the vibration at 350 cm⁻¹ (kinetic energy 54% Cr and 46% S), 0.47 from that at 132 cm⁻¹ (52% Zn, 24% S and 24% Cr) and 0.45 from that at 393 cm⁻¹ (59% S and 40% Cr). The polar vibrations' mean frequency, weighted by what each adds and taken over inverse squares, is 237 cm⁻¹.", "Optical vibrations at Γ, without the longitudinal shift, in cm⁻¹: 132* (×3), 137 (×3), 140 (×3), 217 (×2), 257 (×3), 262* (×3), 271 (×2), 301 (×3), 319, 324 (×2), 326 (×3), 350* (×3), 357 (×3), 393* (×3), 394, 398. Those marked * are infrared-active. The lowest one's kinetic energy is 52% Zn, 24% S and 24% Cr, and the highest one's 100% S. With the field that a long polar wave brings, the highest frequency in any direction is 414 cm⁻¹, and that vibration's kinetic energy is 58% S and 38% Cr."]}, "run_times": {"this_calculation": ["Our DFT code, HSEsol DFPT Γ-point phonons with their ground state (14 atoms, 16 k-points, spin-polarised): 7.0 min on 16 vCPUs (Intel Xeon).", "Our DFT code, HSEsol single point (14 atoms, 3×3×3 k-mesh, spin-polarised): 58 s on 16 vCPUs (AMD EPYC).", "Our DFT code, HSEsol DFPT permittivity and Born charges with their ground state (14 atoms, 3×3×3 k-mesh, 6×6×6 k-mesh for the field's response in a reduced basis, 2×2×2 k-mesh for the exact exchange in that response, spin-polarised): 4.5 min on 32 vCPUs (AMD EPYC).", "Together these used 4.5 vCPU-hours."]}}